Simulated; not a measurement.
{"formula": "LiSr3NbO6", "space_group": "R-3c", "property": "large polarons", "method": {"name": "r²SCAN, by Fröhlich's model and Feynman's solution of it, from the band masses, the Born charges and the vibrations at Γ", "program": "dft", "known_error": "In our tests on six simple semiconductors and halides, the electrons' coupling lay within 20% of the value that follows from measurements in five (listed by Devreese, arXiv:cond-mat/0004497) and was half of it in CuCl (whose measured phonon we took from memory), and holes, edges of d or f bands and compounds of Pb, Bi or Po weren't tested."}, "notes": ["Masses are in electron masses, at the polar phonons' energy from each band edge, and α is the Fröhlich coupling. The model leaves out short-range forces, which can trap a carrier whatever its α.", "Here k is in the reciprocal vectors of the cell that is given.", "The remaining notes are on the crystal's structure and ground state.", "In a wide-gap oxide of Ti, V, Nb, Ta, Mo or W, the gap in r²SCAN is typically 0 to 15% below the measured edge of absorption, by our tests."], "values": {"electron_frohlich_coupling": null, "electron_polaron_binding_meV": null, "electron_polaron_mass_m_e": null, "hole_frohlich_coupling": 5.8, "hole_polaron_binding_meV": null, "hole_polaron_mass_m_e": null, "mean_longitudinal_polar_phonon_meV": 64}, "structure": {"cell": {"a": 9.802, "c": 11.17}, "sites": [["Li", "6a", 0, 0, 0.25], ["Sr", "18e", 0.3534, 0, 0.25], ["Nb", "6b", 0, 0, 0], ["O", "36f", 0.0243, 0.1763, 0.3955]], "relaxed_in": "r²SCAN", "starting_structure": "a calculated one from the Materials Project"}, "ground_state": {"method": "r²SCAN", "program": "dft", "energy_above_hull_meV_per_atom": 0, "magnetic_order": "none"}, "notes_on_the_results": {"notes": ["ε∞ is 3.83 and ε₀ is 24.6, and 1/ε∞ − 1/ε₀, as a mean over directions, is 0.219. The longitudinal polar modes that screen most lie between 40 and 85 meV.", "Electrons, at the zone-boundary point k = (0.5, 0.5, 0): the conductivity mass is 1.5, and α uses ⟨√m⟩² = 1.4. Summed over the polar modes, α is 3.88, and with a mean phonon of 64 meV the length √(ħ/2mω) is 6.5 Å. The polaron is bound by 264 meV, and its mass is 4.1. With the band's anisotropy, the coupling adds to the polaron's mass, to first order, as α = 4.44 would in a round band. By direction and band, the masses run from about 0.76 to 3.9 or more, so one mass stands for them only roughly. The band is no ellipsoid, and by a rough estimate its warping could change the polaron's mass by a tenth to a fifth. None of these numbers for the electrons counts as a value, since in r²SCAN another valley at Γ, or a flat stretch of the band, lies within 0.05 eV of their edge, and the model leaves that out.", "Holes, at the zone-boundary point k = (0.5, 0.5, 0): the conductivity mass is 3.4, and α uses ⟨√m⟩² = 3.2. Summed over the polar modes, α is 5.80, and with a mean phonon of 64 meV the length √(ħ/2mω) is 4.3 Å. The polaron is bound by 414 meV, and its mass is 26. With the band's anisotropy, the coupling adds to the polaron's mass, to first order, as α = 6.67 would in a round band. By direction and band, the masses run from about 1.7 to 10 or more, so one mass stands for them only roughly. The polaron's binding and mass count as no value, since so strongly coupled a carrier may well trap itself and hop, which a large polaron's model doesn't describe. Another valley at a point near k = (0, 0, 1.29), 0.06 eV further from the gap, is left out.", "Each band within 0.12 eV of an edge is calculated out to 0.4 Å⁻¹ from it, and interpolated smoothly between the calculated directions. The conductivity mass is from the carriers' mean squared speed in those bands, by Boltzmann's weights. Their kT is set to two fifths of the phonons' energy, so that a parabolic band's current would be carried at that energy.", "For the coupling and the range of masses, a band is taken as a parabola in each direction, which understates α and the polaron's mass where it flattens further out. Where it doesn't reach the phonons' energy, the parabola is fitted where it comes nearest to that, and is rough. In the coupling, a split-off band counts by its Boltzmann factor at 300 K, or is left out if it's over 0.04 eV away and flat in some direction. A polaron's mass is the conductivity mass times the factor that Feynman's whole solution gives for the ellipsoid that best fits its band."]}, "run_times": {"this_property": ["r²SCAN DFPT Γ-point phonons, permittivity and Born charges with their ground state (22 atoms, 32 k-points, further k-points of its own for the field's response): 44 s on 16 vCPUs (AMD EPYC).", "r²SCAN single point with band energies (22 atoms, 32 k-points, bands at 105 k-points): 14 s on 16 vCPUs (AMD EPYC).", "r²SCAN single point with band energies, 4 runs (22 atoms, 32 k-points): from 8 s (bands at 3 k-points) to 10 s (bands at 6 k-points) on 4 vCPUs (AMD EPYC), summing to 36 s.", "Together these used 18 vCPU-minutes."]}}